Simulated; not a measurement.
{"formula": "Sc3Ni2Ga9", "space_group": "Immm", "property": "orbital make-up of the electronic states", "method": {"name": "r²SCAN, with Löwdin's projections of the states", "program": "our DFT code", "known_error": "In our tests on 61 crystals, our DFT code and VASP agreed within 0.05 eV on a centre and 1 point on a share nine times in ten, but another choice of orbitals often changes a share by 10 to 60% of itself, and typically moves a centre by 0.1 eV, or by 0.3 for an early metal's d and 0.7 for a metal's p."}, "notes": ["Our DFT code projects the states on free atoms' orbitals, made orthogonal by Löwdin's method, and our own script averages over energy, so counts and shares are approximate.", "A shell's centre is the mean energy of the middle 80% of its filled states, over all its element's atoms, and its marks are the means around their 10% and 90% points. Its count includes its share of the bonds, so a formally empty shell has one too.", "Energies are from the Fermi level, and states are counted down to −12 eV, or −17 for Sc 3d, Ga 4s and Ga 4p. A shell may have gaps between its marks, so its centre is a mean and needn't be a level. Weight in a distant band can pull a mark far out, and the centre too.", "Densities of states are of both spins, and are converged to about 5%, except beside narrow peaks and in dips. Those at the Fermi level are averaged over about 0.1 eV, so beside a steep edge they take in its tail.", "The rest of the states lies in shells that aren't named, such as most elements' outer s, or in no orbital, as between the atoms. Most metals' empty p shells aren't projected on, so their neighbours' counts and shares take in part of that weight.", "The d shell of Sc is wide enough to take in part of the neighbours' states, so its weight in the filled states and at the Fermi level can be too high."], "values": {"filled_shells": {"Sc 3d": {"electrons_per_atom": 1.9, "centre_eV": -2.03, "lower_mark_eV": -6.4, "upper_mark_eV": -0.3}, "Ni 3d": {"electrons_per_atom": 8.9, "centre_eV": -2.14, "lower_mark_eV": -3.4, "upper_mark_eV": -1.1}, "Ga 4s": {"electrons_per_atom": 1.0, "centre_eV": -7.35, "lower_mark_eV": -10.6, "upper_mark_eV": -2.9}, "Ga 4p": {"electrons_per_atom": 2.3, "centre_eV": -3.92, "lower_mark_eV": -8.7, "upper_mark_eV": -1.0}}, "states_at_the_fermi_level_per_eV_per_atom": 0.34, "mean_states_per_eV_per_atom_in_ranges_from_the_fermi_level": {"−1.5 to 0 eV": 0.49, "−0.3 to 0 eV": 0.35, "0 to 0.3 eV": 0.31, "0 to 1.5 eV": 0.38}, "shares_at_the_fermi_level_percent": {"Sc 3d": 46, "Ga 4p": 28, "Ni 3d": 15, "Ga 4s": 6, "the rest": 6}, "states_at_the_fermi_level_per_eV_per_atom_of_its_element": {"Sc 3d": 0.73, "Ni 3d": 0.35, "Ga 4s": 0.033, "Ga 4p": 0.15}}, "structure": {"cell": {"a": 3.989, "b": 9.581, "c": 11.695}, "sites": [["Sc", "2a", 0, 0, 0], ["Sc", "4i", 0, 0, 0.3152], ["Ni", "4h", 0, 0.2041, 0.5], ["Ga", "2d", 0.5, 0, 0.5], ["Ga", "8l", 0, 0.2851, 0.1292], ["Ga", "8l", 0, 0.3718, 0.3439]], "relaxed_in": "r²SCAN", "starting_structure": "a calculated one from the Alexandria database"}, "ground_state": {"method": "r²SCAN", "program": "our DFT code", "energy_above_hull_meV_per_atom": 29, "magnetic_order": "none"}, "notes_on_the_results": {"notes": ["Within 1.5 eV of the Fermi level the density of states, per eV and atom and averaged over about 0.1 eV, is highest (0.89) at the lower end of that range. Within 1.5 eV of the Fermi level it is lowest (0.28) at +0.30 eV."]}, "run_times": {"this_property": ["Our DFT code, r²SCAN single point with density of states (14 atoms, 10×10×10 k-mesh, 18×18×18 k-mesh for the density of states): 2.3 min on 16 vCPUs (AMD EPYC)."]}}